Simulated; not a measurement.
{"formula": "La2Ni3RuGe4", "space_group": "P-4m2", "property": "optical response and colour of a metal", "method": {"name": "r²SCAN", "program": "dft", "known_error": "In our tests on 21 metals, its reflectance near 633 nm missed the measured one by 4 percentage points in the median, but by 19 to 28 in copper, TiN and AuAl₂, and in an earlier test by 38 in VN."}, "notes": ["The spectrum is that of independent particles, without local fields or spin–orbit coupling. The free electrons' damping isn't calculated, but taken as 0.1 eV. The transitions between bands are smeared by 0.1 eV, and their lifetimes, which would smooth peaks and dips, are left out.", "A reflectance is a flat surface's at normal incidence, and the colour is that of its mirror reflection in daylight. They and ε are means over polarisations. The film is free-standing and has that mean ε, and the sunlight is AM1.5G. The sphere is far smaller than the wavelength, and a value for a range is a mean over photon energy.", "r²SCAN misplaces the f levels of La, so the transitions from or to them are unreliable.", "The lowest plasmon is taken as the first energy at which ε₁ rises through zero with an ε₂ under 2, or under 5 if that zero is sharp. The strongest peak of energy loss can lie far higher. Over 8 eV ε₁ often grazes zero, so the plasmon can be many eV wide, and another zero could have counted. Its energy hasn't been tested against measurement."], "values": {"unscreened_plasma_energy_of_free_electrons_eV": 3.57, "least_unscreened_plasma_energy_over_polarisations_eV": 1.58, "polarisation_of_plasmon_and_onset": "across c", "lowest_plasmon_eV": 15.49, "interband_onset_eV": null, "reflectance_percent": {"450 nm": 42, "550 nm": 50, "633 nm": 53, "650 nm": 52}, "permittivity_at_633_nm": {"ε1": 0.54, "ε2": 19}, "interband_ε2": {"0.5 eV": 56, "0.75 eV": 47, "1 eV": 35, "1.25 eV": 25, "1.5 eV": 22, "2 eV": 19, "3 eV": 11, "5 eV": 8.8}, "colour_CIELAB": {"L*": 77, "a*": -1, "b*": 8, "C*": 8}, "sunlight_absorbed_by_an_opaque_piece_percent": 45, "daylight_through_a_10_nm_film_percent": 28, "width_of_hyperbolic_range_eV": 0.0, "absorption_of_a_small_sphere_in_water_um2_per_um3": {"400 to 700 nm": 18, "700 to 1350 nm": 6.1}, "mean_interband_ε2_from_800_to_2500_nm": 36}, "structure": {"cell": {"a": 4.168, "c": 9.988}, "sites": [["La", "2g", 0, 0.5, 0.2584], ["Ni", "1a", 0, 0, 0], ["Ni", "2g", 0, 0.5, 0.6221], ["Ru", "1b", 0.5, 0.5, 0], ["Ge", "1c", 0.5, 0.5, 0.5], ["Ge", "1d", 0, 0, 0.5], ["Ge", "2g", 0, 0.5, 0.8691]], "relaxed_in": "r²SCAN", "starting_structure": "a calculated one from the Alexandria database"}, "ground_state": {"method": "r²SCAN", "program": "dft", "energy_above_hull_meV_per_atom": 5, "magnetic_order": "none"}, "notes_on_the_results": {"notes": ["The free electrons' plasma energy is 3.57 eV (4.2 across c and 1.6 along c). The plasmon is given for light polarised across c, where the crystal conducts best. That polarisation's ε₁ first rises through zero at 1.47 eV, but with an ε₂ of 23 that is too damped to count as a plasmon. The lowest zero that is sharp, or has little loss, is the plasmon at 15.49 eV.", "For light polarised across c, the ε₂ of the transitions between bands is already over 1 at 0.3 eV, the lowest energy that is looked at, so no onset is given. A clear window, in which it stays under 1 just above the plasmon, is looked for only where the plasmon lies under 5 eV.", "At 633 nm, by axis, ε is −0.49 + 20i across c and 2.6 + 18i along c. Depending on the polarisation, it reflects 54% across c and 49% along c, a contrast of 5 points.", "The absorption of a small sphere of it in water has no strong, clear peak between 0.5 and 5 eV, but rises to 57 μm² per μm³ by 5 eV. The sphere's plasmon needs ε₁ near −3.5 and a small ε₂.", "From 2.16 eV to 2.77 eV, ε₁ is negative for one polarisation and positive for another, and that is the widest of several such stretches. But to count as hyperbolic it has to be larger in size than ε₂ in both, and no such range is 0.05 eV wide. Within that stretch it comes nearest at 2.56 eV, where ε is −2.9 + 12i across c and 2.6 + 11i along c."]}, "run_times": {"this_property": ["r²SCAN single point with independent-particle optics (10 atoms, 384 k-points, 192-point k-mesh for the optics, 172 bands, k·p interpolation between the k-points): 2.3 min on 4 vCPUs (AMD EPYC)."]}}